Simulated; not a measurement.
{"formula": "NiCu2Zn5", "space_group": "I4/mmm", "property": "electric field gradients and quadrupole couplings", "method": {"name": "r²SCAN", "program": "our DFT code", "known_error": "In our tests on 74 crystals, 83 quadrupole couplings of various elements lay typically 10% from the measured ones, and within 25% four times in five, though small ones can be far off."}, "notes": ["The gradients are for atoms at rest. Vzz is the tensor's principal value of largest size. A coupling is the size of eQVzz/h, for the isotope's tabulated quadrupole moment Q (Stone, IAEA, INDC(NDS)-0833, 2021). A site's number counts its element's sites in the structure's order.", "The gradient at Ni is less sure than the known error says. In our repeats of gradients over 0.3 × 10²¹ V/m² that passed our other checks, our DFT code's and VASP's sizes differed by over a quarter at 17 of 48 sites of Ni and 12 of 44 of Ir, against 4% of all others."], "caution": "Some of these results are doubtful; see the notes after them.", "values": {"sites": {"Ni": {"Vzz_1e21_V_per_m2": 0.28, "asymmetry": 0.0, "isotope": "61Ni", "quadrupole_coupling_size_MHz": 1.09, "highest_NQR_line_MHz": 0.547}, "Cu": {"Vzz_1e21_V_per_m2": 1.79, "asymmetry": 0.0, "Vzz_axis": "along c", "isotope": "63Cu", "quadrupole_coupling_size_MHz": 9.54, "highest_NQR_line_MHz": 4.77}, "Zn1": {"Vzz_1e21_V_per_m2": 3.39, "asymmetry": 0.0, "isotope": "67Zn", "quadrupole_coupling_size_MHz": 10.0, "highest_NQR_line_MHz": 3.0}, "Zn2": {"Vzz_1e21_V_per_m2": 1.48, "asymmetry": 0.34, "isotope": "67Zn", "quadrupole_coupling_size_MHz": 4.36, "highest_NQR_line_MHz": 1.28}}}, "structure": {"cell": {"a": 3.759, "c": 14.16}, "sites": [["Ni", "2a", 0, 0, 0], ["Cu", "4e", 0, 0, 0.2481], ["Zn", "2b", 0, 0, 0.5], ["Zn", "8g", 0, 0.5, 0.1263]], "relaxed_in": "r²SCAN", "starting_structure": "a calculated one from the Alexandria database"}, "ground_state": {"method": "r²SCAN", "program": "our DFT code", "energy_above_hull_meV_per_atom": 28, "magnetic_order": "none"}, "notes_on_the_results": {"notes": ["By Löwdin's projections, Cu's d orbitals hold 9.82 electrons, and dxy + dx²−y² − (dxz + dyz)/2 − dz² is 0.00, with z along the axis of Vzz. These counts move charge from anions to cations, so they compare only between sites with like neighbours, and to about 0.03 electron. A positive imbalance makes Vzz more positive, but uneven p orbitals, which aren't counted, often outweigh it.", "At Ni, Zn1 and Zn2, a coarser mesh of k-points may change the gradient by up to a quarter, or by 0.04 × 10²¹ V/m² where it is small."]}, "run_times": {"this_property": ["Our DFT code, r²SCAN single point with electric field gradients (8 atoms, 4,096 k-points): 20 s on 16 vCPUs (AMD EPYC).", "Our DFT code, r²SCAN single point with electric field gradients (8 atoms, 1,944 k-points): 32 s on 4 vCPUs (AMD EPYC).", "Our DFT code, r²SCAN single point (8 atoms, 1,125 k-points): 29 s on 4 vCPUs (AMD EPYC).", "Together these used 9.4 vCPU-minutes."]}}